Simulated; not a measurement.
{"formula": "RbCuO", "space_group": "I4/mmm", "property": "orbital make-up of the electronic states", "method": {"name": "r²SCAN, with Löwdin's projections of the states", "program": "our DFT code", "known_error": "In our tests on 61 crystals, our DFT code and VASP agreed within 0.05 eV on a centre and 1 point on a share nine times in ten, but another choice of orbitals often changes a share by 10 to 60% of itself, and typically moves a centre by 0.1 eV, or by 0.3 for an early metal's d and 0.7 for a metal's p."}, "notes": ["Our DFT code projects the states on free atoms' orbitals, made orthogonal by Löwdin's method, and our own script averages over energy, so counts and shares are approximate.", "A shell's centre is the mean energy of the middle 80% of its filled states, over all its element's atoms, and its marks are the means around their 10% and 90% points. Its count includes its share of the bonds, so a formally empty shell has one too.", "What a shell has below the lowest energy that is counted, as in the 2s bands of N, O and F, is left out, so its count can be short.", "Energies are from the valence-band top, and states are counted down to −12 eV, or −17 for Rb 4p. A shell may have gaps between its marks, so its centre is a mean and needn't be a level. Weight in a distant band can pull a mark far out, and the centre too.", "The shares of the highest filled and the lowest empty state are means over any states that are degenerate with them. Those within 0.3 eV can differ, since a flatter band nearby can outweigh that state.", "These states are calculated without spin–orbit coupling, which would split Rb 4p.", "The remaining notes are on the crystal's structure and ground state.", "r²SCAN puts Cu's and Ag's filled d levels too high, so such a compound's gap is typically 0.8 to 1.5 eV too narrow, and can close."], "caution": "Some of these results are doubtful; see the notes after them.", "values": {"filled_shells": {"Rb 4p": {"electrons_per_atom": 6.0, "centre_eV": -11.27, "lower_mark_eV": -11.6, "upper_mark_eV": -11.0}, "Cu 3d": {"electrons_per_atom": 9.6, "centre_eV": -1.81, "lower_mark_eV": -4.0, "upper_mark_eV": -0.6}, "O 2p": {"electrons_per_atom": 5.3, "centre_eV": -3.38, "lower_mark_eV": -5.1, "upper_mark_eV": -0.6}}, "shares_within_0.3_eV_of_the_valence_band_top_percent": {"Cu 3d": 49, "O 2p": 47, "the rest": 3}, "shares_within_0.3_eV_of_the_conduction_band_bottom_percent": {"Cu 3d": 12, "O 2p": 7, "the rest": 81}, "shares_of_the_highest_filled_state_percent": {"O 2p": 50, "Cu 3d": 48, "the rest": 2}, "shares_of_the_lowest_empty_state_percent": {"Cu 3d": 15, "O 2p": 1, "the rest": 84}}, "structure": {"cell": {"a": 9.477, "c": 5.822}, "sites": [["Rb", "8i", 0.3047, 0, 0], ["Cu", "8h", 0.3645, 0.3645, 0], ["O", "8j", 0.2286, 0.5, 0]], "relaxed_in": "r²SCAN", "starting_structure": "a calculated one from the Materials Project"}, "ground_state": {"method": "r²SCAN", "program": "our DFT code", "energy_above_hull_meV_per_atom": 0, "magnetic_order": "none"}, "notes_on_the_results": {"notes": ["The highest energy at which Rb 4p holds most of the states is −10.98 eV, and the next band begins 5.70 eV above that.", "The rest of the states lies in shells that aren't named, such as most elements' outer s, or in no orbital, as between the atoms. At the conduction-band bottom it is so large that the named shells are a poor description. Most metals' empty p shells aren't projected on, so their neighbours' counts and shares take in part of that weight.", "The remaining notes are on the crystal's structure and ground state.", "The crystal's relaxation began in space group I-4m2 with 12 atoms in the primitive cell, and ended within 0.03 Å of the higher symmetry of space group I4/mmm."]}, "run_times": {"this_property": ["Our DFT code, r²SCAN single point with density of states (12 atoms, 5×5×5 k-mesh, 11×11×11 k-mesh for the density of states): 39 s on 16 vCPUs (AMD EPYC)."]}}